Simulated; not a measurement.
{"series": "Core levels of the products of the adsorption of ClF3 on NHx-ended nitrides", "what_changes": "the nitride", "about": "These values are gathered from the members' own records, and the series may have further members that aren't given here. A pair of members is compared in the methods that have both. The methods disagree on it if two put it in opposite orders, each by more than any stated margin, and it's otherwise too close to tell if one is within that margin. Signs are counted likewise. A percentage is null where the mean size is within the margin. Agreement between methods doesn't show that they're right.", "quantities": [{"quantity": "shift from free ClF3's Cl bonded to 3 F, in eV", "methods_and_checks": ["Plane-wave PAW DFT in VASP 6.6.1, as the difference of total energies with and without a core hole, corrected on a surface for the hole's periodic images. Each functional takes the same structure, which r²SCAN+rVV10 in our DFT code relaxed, mostly from a learned potential's proposal. Each element's binding energies are tied to one measured line, so the functionals' agreement on their size shows little, and it's their changes between members that test them. The runs have a frozen core, and on our test molecules r²SCAN's 2p shifts of Al, Si, P and S were on average 6 to 7% larger than all-electron PySCF's, by up to 0.6 eV, and some metals' were off by as large a share or more. A small shift whose initial- and final-state parts nearly cancel can be off by a larger one. A member with unlike atoms of an element gives the sort that its note names. Unless the quantity names an element, that atom can be of another element from one member to the next, as the one that binds comes first. Outside metals each face has its own zero, its vacuum level, so a change of binding energy between faces includes that of their potentials, and spectra wouldn't show it as it stands. Members can differ in their site and coverage, and their own records have the known errors."], "members": [{"member": "AlN(0001), with NH₂ on three in four of the top Al atoms and NH₃ on the rest", "note": "2p3/2 of Cl in ClF (which has no bond to the surface), bonded to F; counted from free ClF3's Cl bonded to 3 F; its own record has a doubt; its sort is unchecked against measurements. Its energy was slow to settle, probably as electrons drifted into a level that the hole pulls down, so every functional's value may include some or all of that transfer. Its values, but for PBEsol's, are from a second start, which stops sooner, with less transfer of electrons, and where a transfer is real the first may be the better.", "r²SCAN": -8.45, "HSE06": -8.53, "PBEsol": -8.29}, {"member": "TiN(111), with a full layer of NH in the places of the next N", "note": "2p3/2 of Cl in ClF (which has no bond to the surface), bonded to F; counted from free ClF3's Cl bonded to 3 F; its own record has a doubt; its sort is unchecked against measurements", "r²SCAN": -11.41, "RPBE": -11.19, "PBEsol": -11.07}], "agreement": {"margin": 0.1, "all methods": {"on_each_member's_sign": {"agree": 2, "disagree": 0}, "on_each_pair's_order": {"agree": 1, "disagree": 0}}, "PBEsol against r²SCAN": {"on_each_member's_sign": {"agree": 2, "disagree": 0}, "on_each_pair's_order": {"agree": 1, "disagree": 0}, "mean_difference": 0.25, "mean_absolute_difference_as_percent_of_the_mean_size": 2.5, "mean_absolute_difference_in_changes_between_members_as_percent_of_their_mean_size": 6.1}}}, {"quantity": "F 1s binding energy from the clean face's vacuum level, in eV", "methods_and_checks": ["Plane-wave PAW DFT in VASP 6.6.1, as the difference of total energies with and without a core hole, corrected on a surface for the hole's periodic images. Each functional takes the same structure, which r²SCAN+rVV10 in our DFT code relaxed, mostly from a learned potential's proposal. Each element's binding energies are tied to one measured line, so the functionals' agreement on their size shows little, and it's their changes between members that test them. The runs have a frozen core, and on our test molecules r²SCAN's 2p shifts of Al, Si, P and S were on average 6 to 7% larger than all-electron PySCF's, by up to 0.6 eV, and some metals' were off by as large a share or more. A small shift whose initial- and final-state parts nearly cancel can be off by a larger one. A member with unlike atoms of an element gives the sort that its note names. Unless the quantity names an element, that atom can be of another element from one member to the next, as the one that binds comes first. Outside metals each face has its own zero, its vacuum level, so a change of binding energy between faces includes that of their potentials, and spectra wouldn't show it as it stands. Members can differ in their site and coverage, and their own records have the known errors."], "members": [{"member": "AlN(0001), with NH₂ on three in four of the top Al atoms and NH₃ on the rest", "note": "1s of F in ClF (which has no bond to the surface), bonded to Cl; its own record has a doubt; its sort is unchecked against measurements. Its energy was slow to settle, probably as electrons drifted into a level that the hole pulls down, so every functional's value may include some or all of that transfer.", "r²SCAN": 688.06, "HSE06": 687.99, "PBEsol": 688.14}, {"member": "β-Si₃N₄(0001) with 6.0 NH₂ and 6.0 NH per nm²", "note": "1s of F, bonded to N of the surface; its own record has a doubt; its sort is unchecked against measurements. Its energy was slow to settle, probably as electrons drifted into a level that the hole pulls down, so every functional's value may include some or all of that transfer. Its values, but for PBEsol's, are from a second start, which stops sooner, with less transfer of electrons, and where a transfer is real the first may be the better.", "HSE06": 690.94, "PBEsol": 690.6}]}, {"quantity": "shift from free ClF3's F bonded to Cl, in eV", "methods_and_checks": ["Plane-wave PAW DFT in VASP 6.6.1, as the difference of total energies with and without a core hole, corrected on a surface for the hole's periodic images. Each functional takes the same structure, which r²SCAN+rVV10 in our DFT code relaxed, mostly from a learned potential's proposal. Each element's binding energies are tied to one measured line, so the functionals' agreement on their size shows little, and it's their changes between members that test them. The runs have a frozen core, and on our test molecules r²SCAN's 2p shifts of Al, Si, P and S were on average 6 to 7% larger than all-electron PySCF's, by up to 0.6 eV, and some metals' were off by as large a share or more. A small shift whose initial- and final-state parts nearly cancel can be off by a larger one. A member with unlike atoms of an element gives the sort that its note names. Unless the quantity names an element, that atom can be of another element from one member to the next, as the one that binds comes first. Outside metals each face has its own zero, its vacuum level, so a change of binding energy between faces includes that of their potentials, and spectra wouldn't show it as it stands. Members can differ in their site and coverage, and their own records have the known errors."], "members": [{"member": "AlN(0001), with NH₂ on three in four of the top Al atoms and NH₃ on the rest", "note": "1s of F in ClF (which has no bond to the surface), bonded to Cl; counted from free ClF3's F bonded to Cl (the mean of 3 such atoms, at 693.16 eV in r²SCAN, which lie from 692.35 to 694.77); its own record has a doubt; its sort is unchecked against measurements. Its energy was slow to settle, probably as electrons drifted into a level that the hole pulls down, so every functional's value may include some or all of that transfer.", "r²SCAN": -5.1, "HSE06": -5.13, "PBEsol": -5.03}, {"member": "β-Si₃N₄(0001) with 6.0 NH₂ and 6.0 NH per nm²", "note": "1s of F, bonded to N of the surface; counted from free ClF3's F bonded to Cl (the mean of 3 such atoms, at 693.16 eV in r²SCAN, which lie from 692.35 to 694.77); its own record has a doubt; its sort is unchecked against measurements. Its energy was slow to settle, probably as electrons drifted into a level that the hole pulls down, so every functional's value may include some or all of that transfer. Its values, but for PBEsol's, are from a second start, which stops sooner, with less transfer of electrons, and where a transfer is real the first may be the better.", "HSE06": -2.17, "PBEsol": -2.57}, {"member": "TiN(111), with a full layer of NH in the places of the next N", "note": "1s of F, bonded to Ti of the surface; counted from free ClF3's F bonded to Cl (the mean of 3 such atoms, at 693.16 eV in r²SCAN, which lie from 692.35 to 694.77); its sort is unchecked against measurements", "r²SCAN": -6.55, "RPBE": -6.55, "PBEsol": -6.51}]}, {"quantity": "shift from the substrate's own line, of a surface atom that the species has changed, in eV", "methods_and_checks": ["Plane-wave PAW DFT in VASP 6.6.1, as the difference of total energies with and without a core hole, corrected on a surface for the hole's periodic images. Each functional takes the same structure, which r²SCAN+rVV10 in our DFT code relaxed, mostly from a learned potential's proposal. Each element's binding energies are tied to one measured line, so the functionals' agreement on their size shows little, and it's their changes between members that test them. The runs have a frozen core, and on our test molecules r²SCAN's 2p shifts of Al, Si, P and S were on average 6 to 7% larger than all-electron PySCF's, by up to 0.6 eV, and some metals' were off by as large a share or more. A small shift whose initial- and final-state parts nearly cancel can be off by a larger one. A member with unlike atoms of an element gives the sort that its note names. Unless the quantity names an element, that atom can be of another element from one member to the next, as the one that binds comes first. Outside metals each face has its own zero, its vacuum level, so a change of binding energy between faces includes that of their potentials, and spectra wouldn't show it as it stands. Members can differ in their site and coverage, and their own records have the known errors."], "members": [{"member": "AlN(0001), with NH₂ on three in four of the top Al atoms and NH₃ on the rest", "note": "1s of surface N bonded to 2 H, N and Al; its own record has a doubt; its sort is unchecked against measurements. Its polar slab has a field that, by a PBEsol test of one ending, lowers the top's lines against the substrate's own by roughly 0.55 eV, which can be most of a shift.", "r²SCAN": 2.84, "HSE06": 2.84, "PBEsol": 2.71}, {"member": "β-Si₃N₄(0001) with 6.0 NH₂ and 6.0 NH per nm²", "note": "1s of surface N bonded to 2 H and Si, and to F of the species; its own record has a doubt; its sort is unchecked against measurements. Its energy was slow to settle, probably as electrons drifted into a level that the hole pulls down, so every functional's value may include some or all of that transfer. Its values, but for PBEsol's, are from a second start, which stops sooner, with less transfer of electrons, and where a transfer is real the first may be the better.", "r²SCAN": 5.71, "HSE06": 6.0, "PBEsol": 5.33}, {"member": "TiN(111), with a full layer of NH in the places of the next N", "note": "2p3/2 of surface Ti bonded to 3 N, and to 2 F of the species; its sort is unchecked against measurements", "r²SCAN": 1.45, "RPBE": 1.25, "PBEsol": 1.19}], "agreement": {"margin": 0.1, "all methods": {"on_each_member's_sign": {"agree": 3, "disagree": 0}, "on_each_pair's_order": {"agree": 3, "disagree": 0}}, "PBEsol against r²SCAN": {"on_each_member's_sign": {"agree": 3, "disagree": 0}, "on_each_pair's_order": {"agree": 3, "disagree": 0}, "mean_difference": -0.257, "mean_absolute_difference_as_percent_of_the_mean_size": 7.7, "mean_absolute_difference_in_changes_between_members_as_percent_of_their_mean_size": 5.9}, "HSE06 against r²SCAN": {"on_each_member's_sign": {"agree": 2, "disagree": 0}, "on_each_pair's_order": {"agree": 1, "disagree": 0}, "mean_difference": 0.145, "mean_absolute_difference_as_percent_of_the_mean_size": 3.4, "mean_absolute_difference_in_changes_between_members_as_percent_of_their_mean_size": 10.1}}}]}